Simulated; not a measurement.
{"formula": "NaCuSe", "space_group": "P4/nmm", "property": "Bader charges", "method": {"name": "r²SCAN, with Bader's analysis of the density", "program": "our DFT code", "known_error": "In our tests on over 100 crystals, our DFT code's and VASP's mean charges of an element differed by 0.01 e in the median, and by about 0.3 e at most, in perchlorates, where our DFT code's match a calculation with all the electrons."}, "notes": ["A Bader charge is not an oxidation state: in a salt it's usually smaller, and in an alloy it also counts how the atoms share the space.", "Our own script averages the atoms' charges, and gives any maximum of the density on a bond between two like atoms of a non-metal or metalloid to those atoms.", "The remaining notes are on the crystal's structure and ground state.", "A real form can lie above another if it is made at high pressure or temperature. DFT can also misrank two forms, as r²SCAN puts rutile above anatase, and hcp Co above bcc.", "r²SCAN puts Cu's and Ag's filled d levels too high, so such a compound's gap is typically 0.6 to 1.1 eV too narrow, and can close."], "caution": "The crystal's structure or ground state is in some doubt; see the notes after the results.", "values": {"mean_charges_e": {"Na": 0.84, "Cu": 0.31, "Se": -1.15}, "mean_basin_volumes_Å3": {"Na": 9.3, "Cu": 13.8, "Se": 32.9}}, "structure": {"origin_choice": 2, "cell": {"a": 4.053, "c": 6.826}, "sites": [["Na", "2c", 0.25, 0.25, 0.338], ["Cu", "2a", 0.75, 0.25, 0], ["Se", "2c", 0.25, 0.25, 0.7772]], "relaxed_in": "r²SCAN", "starting_structure": "a measured one from the Crystallography Open Database"}, "ground_state": {"method": "r²SCAN", "program": "our DFT code", "energy_above_hull_meV_per_atom": 41, "magnetic_order": "none"}, "notes_on_the_results": {"notes": ["The remaining notes are on the crystal's structure and ground state.", "Another structure of this formula, one built by analogy with a form of KCuSe, in space group P6_3/mmc, lies 16 meV per atom below the crystal."]}, "run_times": {"this_property": ["Our DFT code, r²SCAN single point with Bader charges (6 atoms, 384 k-points): 9 s on 4 vCPUs (AMD EPYC)."]}}